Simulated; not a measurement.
{"formula": "Ta4MoFe", "space_group": "P4/mmm", "property": "magnetic ground state among collinear orders", "method": {"name": "r²SCAN", "program": "dft", "known_error": "On metals of V to Ni other than oxides and halides in our tests, it told rightly whether a magnet has a net moment or is an antiferromagnet in 82 of 96, made strong magnets' net moments 14% too large on average, and gave moments to 13 of 22 that have no magnetic order. Its competing phases and elements may have used one too. Put on one zero, their energies agreed within 0.13 meV per atom in nine of ten, but about one magnetic run in fifty ended in another state."}, "notes": ["The moments are spins alone, and a site's is that within a sphere whose radius is about 0.4 of its atom's shortest bond.", "A label such as Ta1 counts that element's sites, in the structure's order.", "The values with spin–orbit coupling rest on a further run, with no atom moved and the spins started along c. All the others leave it out.", "r²SCAN puts the magnetic metals Cr, Fe and Co too low in energy beside many of their compounds, so one that has been made can seem unstable, most of all where that element is among its competing phases.", "r²SCAN can give a metal moments that are too large, or that the real one lacks, and can choose the wrong order."], "caution": "Some of these results are doubtful; see the notes after them.", "structure": {"cell": {"a": 3.176, "c": 9.739}, "sites": [["Ta", "2g", 0, 0, 0.347], ["Ta", "2h", 0.5, 0.5, 0.1638], ["Mo", "1a", 0, 0, 0], ["Fe", "1d", 0.5, 0.5, 0.5]], "relaxed_in": "r²SCAN", "starting_structure": "a calculated one from the Alexandria database"}, "values": {"magnetic_order": "antiferromagnetic", "kind_of_order_is_decided_in_this_method": true, "net_moment_μB_per_formula_unit": 0.0, "site_moments_μB": {"Ta1": [0.22, -0.22], "Ta2": [0.03, -0.03], "Fe": [1.64, -1.64]}, "with_spin_orbit": {"sizes_of_spin_moments_μB": {"Ta": {"from": 0.03, "to": 0.23}, "Fe": 1.61}}, "without_it_on_the_same_k_points": {"sizes_of_spin_moments_μB": {"Ta": {"from": 0.03, "to": 0.23}, "Fe": 1.59}}, "list_of_orders": [{"order": "the ground state's order (spins opposed in none of the Fe–Fe pairs at 3.18 Å and all at 9.74 Å)", "energy_meV_per_magnetic_atom": -7.2}, {"order": "spins opposed in none of the Fe–Fe pairs at 3.18 Å and half at 9.74 Å", "energy_meV_per_magnetic_atom": -4.8}, {"order": "parallel spins", "energy_meV_per_magnetic_atom": 0}, {"order": "spins opposed in 1/4 of the Fe–Fe pairs at 3.18 Å and all at 9.74 Å", "energy_meV_per_magnetic_atom": 50}, {"order": "spins opposed in all of the Fe–Fe pairs at 3.18 Å and all at 9.74 Å", "energy_meV_per_magnetic_atom": 121}]}, "ground_state": {"method": "r²SCAN", "program": "dft", "energy_above_hull_meV_per_atom": 17}, "notes_on_the_results": {"notes": ["By their coarse meshes of k-points, the list's energies can be several meV off.", "Spins are parallel out to 9.53 Å, and opposed in all of the Fe–Fe pairs at 9.74 Å and in none at 10.04 Å. The spins form alternating (001) layers, 9.7 Å apart.", "This is the lowest state found from 14 collinear starts. The list's distances and energies, per Fe, are from rougher runs with fewer k-points, on the structure relaxed from parallel spins. With the full k-points, and relaxed only where that promised a gain, this state lies 7.6 meV per Fe below parallel spins. Relaxing this order promised next to no gain, so its structure is the one to which the parallel start relaxed. The list leaves out further states, from +64 up."]}}